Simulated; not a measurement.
{"formula": "IrSbTe", "space_group": "P2_1/c", "property": "Mössbauer parameters", "of": {"nucleus": "121Sb"}, "method": {"name": "r²SCAN", "program": "dft", "known_error": "In our tests its isomer shifts missed 16 measured ones by 0.5 mm/s on average, and its quadrupole couplings missed 83 measured ones of various elements, three of them Sb's, by 10% in the median."}, "notes": ["The parameters are for atoms at rest. Velocities are for the γ ray of 37.13 keV. The coupling is eQVzz, for the ground level's tabulated quadrupole moment Q of −543 mb (Stone, IAEA, INDC(NDS)-0833, 2021).", "The isomer shift is against InSb, from the density at the nucleus by a straight line that is fitted to the measured shifts of 16 sites. In our tests that line put InSb itself at +0.47 mm/s, and not at zero. How well it ranks similar crystals hasn't been tested.", "Spin–orbit coupling is left out, which can move the gradients at and beside Ir, Sb and Te. In our tests it moved some heavy elements' by next to nothing, and Bi's in Bi₂Se₃ by over half."], "caution": "The crystal's structure or ground state is in some doubt; see the notes after the results.", "values": {"sites": {"Sb": {"isomer_shift_mm_per_s": 0.47, "quadrupole_coupling_mm_per_s": -13.99, "Vzz_1e21_V_per_m2": 31.9, "asymmetry": 0.12, "Vzz_axis": "towards a neighbouring Te"}}}, "structure": {"cell": {"a": 6.699, "b": 6.44, "c": 6.685, "beta": 104.81}, "sites": [["Ir", "4e", 0.2479, 0.0032, 0.2504], ["Sb", "4e", 0.1359, 0.1335, 0.8637], ["Te", "4e", 0.3557, 0.6291, 0.1454]], "relaxed_in": "r²SCAN", "starting_structure": "a calculated one from the Alexandria database"}, "ground_state": {"method": "r²SCAN", "program": "dft", "energy_above_hull_meV_per_atom": 0, "magnetic_order": "none"}, "notes_on_the_results": {"notes": ["By Löwdin's projections, Sb's valence shell holds 1.67 s and 3.23 p electrons, of which the p orbital along the axis of Vzz holds 0.90 electrons, and the two across it 1.17 each on average. These counts move charge from anions to cations, so they compare only between sites with like neighbours, and to about 0.03 electron. In our tests such counts followed large changes of a gradient, but not always those of about 10%. In a few test crystals an s electron was worth about −19 mm/s of shift, and a p electron +1.", "The remaining notes are on the crystal's structure and ground state.", "Without spin–orbit coupling, a narrow gap in r²SCAN of a compound of Sb, Te, Hg or Tl can be too wide as well as too narrow."]}, "run_times": {"this_property": ["r²SCAN single point with electric field gradients (12 atoms, 144 k-points): 23 s on 4 vCPUs (AMD EPYC).", "r²SCAN single point (12 atoms, 144 k-points): 37 s on 4 vCPUs (AMD EPYC).", "Together these used 4.0 vCPU-minutes."]}}